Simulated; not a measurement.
{"formula": "NaSr3CoO6", "space_group": "R-3c", "property": "orbital make-up of the electronic states", "method": {"name": "r²SCAN+U (U = 2.3 eV on Co), with Löwdin's projections of the states", "program": "our DFT code", "known_error": "In our tests on eleven compounds of Cr to Ni, VASP's U, which acts on other orbitals than our DFT code's, gave the d states 1 to 9 points more of the valence edge, in one made the lowest empty state another band's, and moved the d states' centre up by up to 0.4 eV and the anion's p down by up to 0.6 in the five where those were compared, while another choice of orbitals often changes a share by 10 to 60% of itself."}, "notes": ["Our DFT code projects the states on free atoms' orbitals, made orthogonal by Löwdin's method, and our own script averages over energy, so counts and shares are approximate.", "A shell's centre is the mean energy of the middle 80% of its filled states, over all its element's atoms, and its marks are the means around their 10% and 90% points. Its count includes its share of the bonds, so a formally empty shell has one too.", "What a shell has below the lowest energy that is counted, as in the 2s bands of N, O and F, is left out, so its count can be short.", "Energies are from the valence-band top, and states are counted down to −12 eV. A shell may have gaps between its marks, so its centre is a mean and needn't be a level. Weight in a distant band can pull a mark far out, and the centre too.", "The U lowers the filled states of the shell that it acts on and raises the empty ones, so these figures depend on its size.", "The shares of the highest filled and the lowest empty state are means over any states that are degenerate with them. Those within 0.3 eV can differ, since a flatter band nearby can outweigh that state.", "The rest of the states lies in shells that aren't named, such as most elements' outer s, or in no orbital, as between the atoms. Most metals' empty p shells aren't projected on, so their neighbours' counts and shares take in part of that weight.", "The empty d shell of Sr is projected on for the shares, and not for the counts.", "The d shell of Sr is wide enough to take in part of the neighbours' states, so its weight in the filled states can be too high.", "The remaining notes are on the crystal's structure and ground state.", "In our tests on oxides, the gap in r²SCAN with a U missed measured ones by 0.5 eV on average, and was about as often too wide as too narrow.", "r²SCAN+U can choose the wrong magnetic order, or give one to a crystal that really has none."], "caution": "The crystal's structure or ground state is in some doubt; see the notes after the results.", "structure": {"cell": {"a": 9.465, "c": 11.395}, "sites": [["Na", "6a", 0, 0, 0.25], ["Sr", "18e", 0.3608, 0, 0.25], ["Co", "6b", 0, 0, 0], ["O", "36f", 0.0207, 0.1727, 0.4037]], "relaxed_in": "r²SCAN+U (U = 2.3 eV on Co)", "starting_structure": "a guess, made by putting other elements into another crystal's structure, and relaxing or resizing it with learned potentials"}, "values": {"filled_shells": {"Co 3d": {"electrons_per_atom": 6.7, "centre_eV": -4.56, "lower_mark_eV": -6.1, "upper_mark_eV": -1.5}, "O 2p": {"electrons_per_atom": 5.1, "centre_eV": -1.61, "lower_mark_eV": -3.8, "upper_mark_eV": -0.3}}, "shares_within_0.3_eV_of_the_valence_band_top_percent": {"O 2p": 94, "Sr 4d": 2, "Co 3d": 2, "the rest": 2}, "shares_within_0.3_eV_of_the_conduction_band_bottom_percent": {"Co 3d": 65, "O 2p": 30, "Sr 4d": 3, "the rest": 2}, "shares_of_the_highest_filled_state_percent": {"O 2p": 97, "Sr 4d": 1, "Co 3d": 1, "the rest": 2}, "shares_of_the_lowest_empty_state_percent": {"Co 3d": 66, "O 2p": 27, "Sr 4d": 5, "the rest": 3}}, "ground_state": {"method": "r²SCAN+U", "program": "our DFT code", "energy_above_hull_meV_per_atom": 13, "magnetic_order": "antiferromagnetic"}, "notes_on_the_results": {"notes": ["The remaining notes are on the crystal's structure and ground state.", "The electrons with a U may settle in several states, and this is the lowest that a search found in this cell."]}, "run_times": {"this_property": ["Our DFT code, r²SCAN+U single point with density of states, 2 runs (22 atoms, 5×5×5 k-mesh, 9×9×9 k-mesh for the density of states, spin-polarised): 1.7 to 1.9 min each on 16 vCPUs (Intel Xeon).", "Of these, the runs added for the analysis of the shells (methods run: r²SCAN+U) used 30 vCPU-minutes.", "Of these, the runs added for the analysis of the band edges (methods run: r²SCAN+U) used 27 vCPU-minutes.", "A calculation may also rest on runs that weren't added for it."]}}